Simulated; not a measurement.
{"formula": "YbAgO2", "space_group": "R-3m", "property": "dielectric response", "method": {"name": "r²SCAN finite displacements for the vibrations and the Born charges, by forces and Berry phases, and HSE06 perturbation theory for the electronic permittivity, at 0 K, in its magnetic order", "program": "dft", "known_error": "In our tests of this method on magnetic insulators in which HSE06 gave a value, most of them with a U, the electronic permittivity was typically 5% from the measured one (12 crystals, whose mean errors reached 10%), and the static one typically 7% (15, many measured at room temperature, whose mean errors reached 21%)."}, "notes": ["Perturbation theory here doesn't take r²SCAN with spin, so the electronic permittivity is HSE06's, on the same structure.", "The indices and the reflectance, at normal incidence, hold well below the gap and above the vibrations, and the polarisability is by Clausius and Mossotti's relation. A single permittivity is a mean over directions, and the single index and the reflectance follow from the mean electronic permittivity. The principal indices are listed lowest first, and the birefringence is their spread.", "Tensors have x along a and y in the plane of a and b, and a Born tensor is that of the atom at its site's listed position, with a row for each direction of the field.", "The listed frequencies are harmonic, at Γ and transverse, with each degenerate set given once. Stability away from Γ wasn't calculated.", "The values leave out spin–orbit coupling.", "The remaining notes are on the crystal's structure and ground state.", "r²SCAN binds trivalent Yb too weakly, by about 0.6 eV for each Yb atom beyond its usual error, and divalent YbCl₂ by 0.4, in our tests against measurement. It also puts Yb's filled 4f levels too high, which narrows the gap of a compound of divalent Yb or closes it.", "Beside the open 4f shell of trivalent Ce, Eu or Yb, the gap in r²SCAN usually opens at the 4f levels, and was 4 to 8 times too narrow in our tests on five oxides.", "With spin–orbit coupling a gap in r²SCAN is usually too narrow, so it needn't be nearer the real one than the gap without.", "r²SCAN can choose the wrong magnetic order, or give one to a crystal that really has none."], "caution": "Some of these results are doubtful; see the notes after them.", "structure": {"cell": {"a": 3.435, "c": 18.54}, "sites": [["Ag", "3a", 0, 0, 0], ["Yb", "3b", 0, 0, 0.5], ["O", "6c", 0, 0, 0.1111]], "relaxed_in": "r²SCAN", "starting_structure": "a calculated one from the Materials Project"}, "values": {"static_permittivity": 8.92, "electronic_permittivity": 4.34, "ionic_permittivity": 4.57, "refractive_index": 2.08, "principal_refractive_indices": [2.038, 2.107, 2.107], "birefringence": 0.069, "reflectance_below_the_gap": 0.124, "electronic_polarisability_Å3_per_formula_unit": 7.95, "static_permittivity_tensor": [[9.91, 0, 0], [0, 9.91, 0], [0, 0, 6.95]], "electronic_permittivity_tensor": [[4.44, 0, 0], [0, 4.44, 0], [0, 0, 4.15]], "born_charges_e": [{"site": "Ag", "mean": 0.79, "tensor": [[0.35, 0, 0], [0, 0.35, 0], [0, 0, 1.68]]}, {"site": "Yb", "mean": 3.68, "tensor": [[4.05, 0, 0], [0, 4.05, 0], [0, 0, 2.96]]}, {"site": "O", "mean": -2.24, "tensor": [[-2.2, 0, 0], [0, -2.2, 0], [0, 0, -2.32]]}], "infrared_active_frequencies_cm-1": [77, 198, 319, 516], "permittivity_that_each_adds": [0.09, 0.23, 3.55, 0.7], "other_optical_frequencies_cm-1": [371, 606], "highest_polar_longitudinal_frequency_cm-1": 635}, "ground_state": {"method": "r²SCAN", "program": "dft", "energy_above_hull_meV_per_atom": 0, "magnetic_order": "antiferromagnetic", "kind_of_order_is_decided_in_this_method": false}, "notes_on_the_results": {"notes": ["Of the 4.57 that the ions add to the mean permittivity, 3.55 comes from the vibration at 319 cm⁻¹ (kinetic energy 88% O and 12% Yb) and 0.70 from that at 516 cm⁻¹ (86% O and 12% Ag). The lowest vibration that adds 0.1 or more is at 198 cm⁻¹ (53% Ag and 43% Yb), and adds 0.23. The polar vibrations' mean frequency, weighted by what each adds and taken over inverse squares, is 322 cm⁻¹. That leaves out those under 198 cm⁻¹, which together add only 0.09.", "The lowest optical vibration's kinetic energy is 65% Ag and 33% Yb, and the highest one's 100% O.", "Where the gap without exact exchange is narrow or closed, as it is here, HSE06's electronic permittivity can be far off.", "The structure's symmetry forbids piezoelectricity.", "For comparison, the crystal was relaxed again and calculated wholly in PBEsol, with a U of 5.4 eV on Yb. Its volume there is 1.8% smaller. Its gap on the k-mesh is then 1.28 eV. That gives a mean electronic permittivity of 5.60 and a static one of 10.6, with the lowest vibration at 79 cm⁻¹. That relaxation, and any run in PBEsol with phonons or Berry phases, count in this record's times, but not in its values.", "The remaining notes are on the crystal's structure and ground state.", "The magnetic order is undecided, since the lowest states are too close to rank with confidence.", "The gap depends on the order: in r²SCAN and on the same k-points, another state, with a net moment of 1.0 μB per formula unit, has a gap that is 0.16 eV narrower."]}, "run_times": {"this_property": ["r²SCAN finite-difference Γ-point phonons with their ground state (8 atoms, 361 k-points, spin-polarised): 4.7 min on 16 vCPUs (AMD EPYC).", "r²SCAN single point with Berry-phase polarisation, 5 runs (8 atoms, 11×11×11 k-mesh, spin-polarised): 91 s to 4.5 min each on 16 vCPUs, summing to 18 min.", "HSE06 single point (8 atoms, 100 k-points, spin-polarised): 98 s on 16 vCPUs (AMD EPYC).", "HSE06 DFPT permittivity and Born charges with their ground state (8 atoms, 100 k-points, spin-polarised): 11 min on 32 vCPUs (Intel Xeon).", "PBEsol+U single point, 5 runs (8 atoms, spin-polarised): from 4 s (49 k-points, light settings) to 28 s (361 k-points) on 4 vCPUs (AMD EPYC), summing to 72 s.", "PBEsol+U search for the lowest filling of the orbitals, 2 runs (8 atoms, 25 k-points, spin-polarised, light settings): 4 to 24 s each on 4 vCPUs (AMD EPYC).", "PBEsol+U relaxation (8 atoms, 100 k-points, spin-polarised, 6 steps): 58 s on 4 vCPUs (AMD EPYC).", "PBEsol+U single point with band energies, 2 runs (8 atoms, 361 k-points, spin-polarised): 33 s (bands at 30 k-points) and 48 s (bands at 61 k-points) on 4 vCPUs (AMD EPYC).", "PBEsol+U DFPT Γ-point phonons, permittivity and Born charges with their ground state (8 atoms, 196 k-points, 448-point k-mesh for the field's response in a reduced basis, 2,160-point k-mesh for the sum of the electric susceptibility, spin-polarised): 8.1 min on 16 vCPUs (AMD EPYC).", "Together these used 14 vCPU-hours."]}}